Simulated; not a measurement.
{"material": "amorphous As₁₆Ge₁₅Te₆₉", "nominal_atomic_percent": {"As": 16.0, "Ge": 15.0, "Te": 69.0}, "how_its_cells_were_made": "A learned potential (a NEP) cooled 6 melts of about 100 atoms (starting temperature 1200 K) at 0.7 K/ps, under 0.3 GPa, and another, PET-MAD, annealed them. VASP, in r²SCAN+rVV10 without spin, then relaxed each glass's atoms and volume at 0 K. The melts were cooled under a load, which was chosen to bring six trial glasses near their measured densities. So fast a quench leaves more disorder than a real glass has, and the composition may really crystallise or unmix.", "cell": "Number 1 of 6. One cell's values scatter about the glass's.", "atoms_in_the_cell": {"As": 16, "Ge": 15, "Te": 69}, "structure": {"method": "A learned potential's quench, last relaxed in r²SCAN+rVV10 by our DFT code.", "cubic_cell_side_angstrom": 15.142, "positions_angstrom": {"As": [[11.47, 2.15, 5.26], [7.59, 0.98, 9.09], [5.38, 0.56, 5.76], [13.52, 14.91, 8.62], [12.03, 4.43, 1.23], [7.28, 9.4, 12.68], [4.59, 5.72, 6.0], [8.02, 6.29, 12.45], [7.09, 14.33, 10.76], [10.45, 11.14, 12.89], [6.5, 7.2, 5.91], [2.44, 3.34, 6.15], [1.71, 4.86, 7.99], [6.87, 14.46, 7.36], [6.37, 11.7, 13.01], [0.61, 0.87, 8.49]], "Ge": [[1.27, 12.27, 7.96], [6.07, 11.11, 0.29], [9.37, 1.14, 4.52], [11.47, 10.29, 4.81], [3.29, 1.02, 0.26], [2.75, 7.09, 5.06], [5.65, 9.49, 6.67], [14.89, 1.61, 13.13], [12.99, 9.17, 7.46], [10.33, 5.91, 13.23], [7.94, 9.1, 3.27], [5.45, 8.09, 13.78], [3.58, 14.29, 11.76], [1.51, 14.53, 0.22], [4.08, 13.79, 2.95]], "Te": [[14.05, 9.61, 4.87], [13.61, 4.29, 14.05], [12.71, 11.54, 14.18], [4.09, 13.31, 5.56], [13.56, 12.88, 2.71], [6.38, 13.22, 1.82], [0.8, 13.64, 5.78], [10.72, 4.39, 4.17], [10.6, 6.56, 0.6], [13.21, 13.99, 6.2], [6.39, 8.65, 10.34], [12.98, 5.11, 9.14], [0.58, 9.12, 13.3], [14.59, 12.79, 9.76], [11.28, 3.55, 12.7], [7.91, 4.15, 10.9], [13.15, 8.43, 14.13], [10.5, 3.02, 7.56], [1.89, 6.76, 13.91], [11.57, 6.84, 7.48], [3.79, 7.27, 11.92], [2.37, 3.11, 14.06], [9.19, 7.8, 8.95], [3.17, 9.69, 5.5], [2.06, 12.56, 1.82], [10.01, 0.46, 2.06], [10.92, 12.23, 3.1], [10.21, 8.13, 4.06], [14.48, 10.13, 2.1], [8.29, 12.11, 9.82], [1.43, 9.64, 7.87], [7.65, 5.6, 8.44], [6.66, 5.91, 14.64], [8.98, 12.98, 14.22], [10.93, 10.82, 7.33], [14.6, 0.93, 0.96], [3.53, 1.23, 2.87], [4.15, 9.38, 0.52], [10.89, 12.42, 10.65], [8.82, 14.02, 5.71], [0.13, 7.18, 1.73], [10.21, 0.79, 9.15], [6.58, 2.36, 2.02], [0.12, 2.62, 10.55], [1.06, 14.02, 12.88], [8.37, 9.91, 0.79], [8.9, 15.11, 12.49], [4.9, 11.07, 9.47], [0.01, 2.35, 6.43], [5.24, 15.09, 14.05], [15.02, 6.76, 10.19], [7.41, 2.9, 4.61], [0.52, 6.35, 6.17], [12.25, 14.36, 14.67], [5.82, 2.25, 12.45], [0.8, 3.35, 1.42], [13.25, 5.49, 3.33], [14.09, 9.36, 9.91], [6.5, 6.94, 3.3], [3.26, 2.42, 11.27], [3.83, 11.42, 12.12], [12.67, 0.39, 12.24], [4.07, 1.88, 7.63], [3.39, 13.54, 8.8], [9.0, 2.66, 0.72], [6.91, 10.9, 4.82], [2.71, 6.55, 2.52], [3.95, 6.15, 8.47], [11.5, 7.85, 11.92]]}}, "density": {"method": "The volume that VASP's r²SCAN+rVV10 gave after the learned potential's quench.", "known_error": "It was about 4% under the measured density in 32 chalcogenide glasses and films.", "g_per_cm3": 5.31}, "thermal_conductivity": {"method": "Calculated by the harmonic theory of Allen and Feldman, in r²SCAN+rVV10 without spin, by our plane-wave PAW DFT code. That relaxed the cell's atoms again at its volume, to 0.003 eV/Å, and found its force constants by perturbation theory, at 300 eV and Γ. They were interpolated to 4×4×4 wavevectors. The long-ranged forces of the Born charges are left out in this cell, where the filled and empty levels at that k-point, which may be a defect's, lie within 0.5 eV, and the levels there are smeared by 0.05 eV. A mode's diffusivity sums its couplings to the others by the heat flux, and we gave that sum's delta function a Gaussian's standard deviation of 0.29 meV, which is four spacings of the lower half of the modes. The modes have Bose–Einstein statistics, and the structure is frozen at every temperature. Anharmonicity, the long free paths of sound waves, any electrons' heat and a film's interfaces are left out.", "known_error": "It usually reads low, and it failed its check on changes. For about 35 chalcogenide glasses and films at room temperature, it gave a median of about 0.75 of the measured value, and 0.6 to 1.15 for eight in ten. Most bulk selenides read about 0.7, as did Ge₂Sb₂Te₅, the best-measured film, while one laboratory's films and two Te-rich glasses mostly read high. It followed the changes among bulk Ge–Ga–Se glasses, but among like tellurides it did worse than assuming none. Other temperatures are unchecked, and many such glasses soften or crystallise below 600 K.", "cautions": ["Some of these results are doubtful; see the notes after them."], "at_300_k_w_per_m_k": 0.126, "along_x_y_and_z_at_300_k_w_per_m_k": [0.133, 0.123, 0.122], "by_temperature_w_per_m_k": {"100 K": 0.119, "150 K": 0.123, "200 K": 0.125, "250 K": 0.125, "300 K": 0.126, "400 K": 0.126, "500 K": 0.126, "600 K": 0.127}, "notes_on_the_results": {"cautions": ["In this cell, some interpolated modes away from Γ are imaginary, and are left out."]}}, "run_times": ["r²SCAN+rVV10 relaxation, perturbation theory and Allen–Feldman sums in our DFT code (100 atoms): 3,033 s on 16 vCPUs (AMD EPYC)."]}